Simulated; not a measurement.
{"formula": "NaYP4O12", "space_group": "P2_1/c", "property": "electric field gradients and quadrupole couplings", "method": {"name": "r²SCAN", "program": "dft", "known_error": "In our tests on 74 crystals, 83 quadrupole couplings of various elements lay typically 10% from the measured ones, and within 25% four times in five, though small ones can be far off."}, "notes": ["The gradients are for atoms at rest. Vzz is the tensor's principal value of largest size. A coupling is the size of eQVzz/h, for the isotope's tabulated quadrupole moment Q (Stone, IAEA, INDC(NDS)-0833, 2021). A site's number counts its element's sites in the structure's order.", "The remaining notes are on the crystal's structure and ground state.", "The gap in r²SCAN is typically 20 to 30% too narrow, by our tests."], "caution": "Some of these results are doubtful; see the notes after them.", "values": {"sites": {"Na": {"Vzz_1e21_V_per_m2": 0.74, "asymmetry": 0.82, "Vzz_axis": "at 57° to its shortest bond (to O)", "isotope": "23Na", "quadrupole_coupling_size_MHz": 1.87, "highest_NQR_line_MHz": 1.04}, "Y": {"Vzz_1e21_V_per_m2": 5.47, "asymmetry": 0.62}, "P1": {"Vzz_1e21_V_per_m2": -6.75, "asymmetry": 0.55}, "P2": {"Vzz_1e21_V_per_m2": -6.89, "asymmetry": 0.73}, "P3": {"Vzz_1e21_V_per_m2": -7.31, "asymmetry": 0.62}, "P4": {"Vzz_1e21_V_per_m2": -6.95, "asymmetry": 0.61}, "O1": {"Vzz_1e21_V_per_m2": 14.1, "asymmetry": 0.34, "isotope": "17O", "quadrupole_coupling_size_MHz": 8.7, "highest_NQR_line_MHz": 2.55}, "O2": {"Vzz_1e21_V_per_m2": 13.5, "asymmetry": 0.35, "isotope": "17O", "quadrupole_coupling_size_MHz": 8.35, "highest_NQR_line_MHz": 2.45}, "O3": {"Vzz_1e21_V_per_m2": 8.64, "asymmetry": 0.19, "isotope": "17O", "quadrupole_coupling_size_MHz": 5.35, "highest_NQR_line_MHz": 1.59}, "O4": {"Vzz_1e21_V_per_m2": 8.59, "asymmetry": 0.29, "isotope": "17O", "quadrupole_coupling_size_MHz": 5.32, "highest_NQR_line_MHz": 1.57}, "O5": {"Vzz_1e21_V_per_m2": 8.85, "asymmetry": 0.19, "isotope": "17O", "quadrupole_coupling_size_MHz": 5.48, "highest_NQR_line_MHz": 1.63}, "O6": {"Vzz_1e21_V_per_m2": 8.54, "asymmetry": 0.15, "isotope": "17O", "quadrupole_coupling_size_MHz": 5.29, "highest_NQR_line_MHz": 1.58}, "O7": {"Vzz_1e21_V_per_m2": 13.2, "asymmetry": 0.4, "isotope": "17O", "quadrupole_coupling_size_MHz": 8.19, "highest_NQR_line_MHz": 2.38}, "O8": {"Vzz_1e21_V_per_m2": 8.82, "asymmetry": 0.17, "isotope": "17O", "quadrupole_coupling_size_MHz": 5.46, "highest_NQR_line_MHz": 1.63}, "O9": {"Vzz_1e21_V_per_m2": 8.97, "asymmetry": 0.17, "isotope": "17O", "quadrupole_coupling_size_MHz": 5.55, "highest_NQR_line_MHz": 1.66}, "O10": {"Vzz_1e21_V_per_m2": 13.6, "asymmetry": 0.34, "isotope": "17O", "quadrupole_coupling_size_MHz": 8.39, "highest_NQR_line_MHz": 2.46}, "O11": {"Vzz_1e21_V_per_m2": 8.68, "asymmetry": 0.04, "isotope": "17O", "quadrupole_coupling_size_MHz": 5.38, "highest_NQR_line_MHz": 1.61}, "O12": {"Vzz_1e21_V_per_m2": 8.07, "asymmetry": 0.25, "isotope": "17O", "quadrupole_coupling_size_MHz": 5.0, "highest_NQR_line_MHz": 1.48}}}, "structure": {"cell": {"a": 7.164, "b": 13.016, "c": 12.008, "beta": 125.96}, "sites": [["Na", "4e", 0.0617, 0.2226, 0.0621], ["Y", "4e", 0.4633, 0.2188, 0.9765], ["P", "4e", 0.0054, 0.6029, 0.2563], ["P", "4e", 0.1126, 0.6153, 0.7366], ["P", "4e", 0.3445, 0.6289, 0.1968], ["P", "4e", 0.4323, 0.0912, 0.7011], ["O", "4e", 0.0741, 0.5127, 0.7913], ["O", "4e", 0.0941, 0.6272, 0.1648], ["O", "4e", 0.0995, 0.1488, 0.8974], ["O", "4e", 0.1927, 0.6102, 0.4069], ["O", "4e", 0.2049, 0.167, 0.2965], ["O", "4e", 0.2213, 0.6891, 0.8528], ["O", "4e", 0.2926, 0.5808, 0.706], ["O", "4e", 0.3308, 0.7122, 0.1071], ["O", "4e", 0.346, 0.1631, 0.5839], ["O", "4e", 0.3524, 0.5216, 0.1353], ["O", "4e", 0.3647, 0.111, 0.7952], ["O", "4e", 0.4758, 0.1328, 0.1521]], "relaxed_in": "r²SCAN", "starting_structure": "a calculated one from the Materials Project"}, "ground_state": {"method": "r²SCAN", "program": "dft", "energy_above_hull_meV_per_atom": 0, "magnetic_order": "none"}, "notes_on_the_results": {"notes": ["Where the asymmetry is near 1, Vzz's sign and axis say little."]}, "run_times": {"this_property": ["r²SCAN single point with electric field gradients (72 atoms, 54 k-points): 27 s on 16 vCPUs (AMD EPYC)."]}}